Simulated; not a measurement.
{"formula": "BaLaFeNbO6", "space_group": "I-4", "property": "refractive index and optical absorption", "method": {"name": "r²SCAN+U by independent particles, moved to HSE06's gap, without excitons, local fields, phonons or spin–orbit coupling", "program": "dft", "known_error": "We have no test on magnets, and in our tests on 54 other crystals with direct gaps over 1.2 eV, it missed the refractive index measured below the gap by 3% on average."}, "notes": ["In a magnet one shift for all transitions is crude, and those within an ion's own shell, which colour many such crystals, are missing. r²SCAN+U misplaces the f levels of La, so the transitions from or to them are unreliable.", "The onsets share the error of HSE06's gap. In our tests on 44 magnetic insulators of 3d metals, HSE06 missed the measured gap, mostly an edge of absorption, by 0.7 eV on average, and was usually too wide.", "The remaining notes are on the crystal's structure and ground state.", "In our tests on oxides, the gap in r²SCAN with a U missed measured ones by 0.5 eV on average, and was about as often too wide as too narrow.", "r²SCAN+U can choose the wrong magnetic order, or give one to a crystal that really has none."], "caution": "Some of these results are doubtful; see the notes after them.", "values": {"refractive_index_at_long_wavelengths": 2.22, "electronic_permittivity": 4.92, "refractive_index_at_589_nm": 2.31, "refractive_index_at_589_nm_by_polarisation": {"across c": 2.32, "along c": 2.3}, "birefringence_at_long_wavelengths": 0.009, "birefringence_at_589_nm": 0.022, "abbe_number": null, "onset_of_direct_absorption_at_1_per_μm_eV": 2.75, "onset_above_band_gap_eV": 0.27, "onset_of_direct_absorption_at_10_per_μm_eV": 3.93, "direct_absorption_at_589_nm_per_μm": 0, "efficiency_of_an_ideal_solar_cell_0.5_μm_thick_by_direct_absorption_percent": 7.7}, "structure": {"cell": {"a": 5.759, "c": 8.1}, "sites": [["Ba", "2a", 0, 0, 0], ["La", "2b", 0, 0, 0.5], ["Fe", "2c", 0, 0.5, 0.25], ["Nb", "2d", 0, 0.5, 0.75], ["O", "4f", 0, 0.5, 0.503], ["O", "8g", 0.1843, 0.2098, 0.7282]], "relaxed_in": "r²SCAN+U (U = 2.5 eV on Fe)", "starting_structure": "a calculated one from the Alexandria database"}, "ground_state": {"method": "r²SCAN+U", "program": "dft", "energy_above_hull_meV_per_atom": 39, "magnetic_order": "antiferromagnetic"}, "notes_on_the_results": {"notes": ["Every transition is moved up by 0.53 eV, which makes the least direct gap 2.49 eV, as in HSE06. That is also its band gap, to within 0.02 eV.", "The transition across r²SCAN+U's least direct gap is weak: its Kane energy 2|p|²/m is 0.01 eV, as a mean over polarisations (0.02 across c and 0.00 along c). The first transition at that point whose mean Kane energy is 1 eV or more lies 2.51 eV higher.", "Some polarisation reaches 1 per μm at 2.69 eV, but from 3.45 to 3.70 eV none does, and only at 3.84 eV do they all. By axis, it is first reached at 2.73 eV across c and 3.84 eV along c. In between, the strongest absorption falls back to 0.11 per μm, at 3.57 eV.", "Up to 9 eV, the mean ε₂, smoothed by 0.1 eV, has peaks of 1.1 at 3.1 eV, 1.5 at 4.3 eV and 8.1 at 5.9 eV.", "The mean index rises by 0.1031 from 656 to 486 nm, for an Abbe number of 12.7, which doesn't count, since the crystal absorbs at or near those wavelengths.", "Sunlight (AM1.5G) offers 6.4 mA/cm² above the band gap of 2.48 eV, of which a film 500 nm thick on a mirror, with no reflection at its front, absorbs 3.9. With only the radiative loss of a perfect absorber with that gap, a film's efficiency would be 7.7%.", "The order of its spins splits polarisations that the given structure makes alike, so the spread of the onsets is unsure, and the birefringence may owe something to that order.", "A weaker band lies below the main absorption, and the onset at 1 per μm may be either's.", "The remaining notes are on the crystal's structure and ground state.", "The lowest calculated mixture of competing phases rests on the fitted energy of Fe, with which that metal's compounds are usually off by 0.1 eV for each of its atoms, and seldom by over 0.3. Alloys and other metal-rich compounds of Fe are left out in r²SCAN+U, and one of them might lower the mixture."]}, "run_times": {"this_property": ["HSE06 single point with band energies (20 atoms, 32 k-points, bands at 2 k-points, spin-polarised): 2.5 min on 16 vCPUs (AMD EPYC).", "r²SCAN+U single point with independent-particle optics (20 atoms, 256 k-points, 199 bands, k·p interpolation between the k-points, spin-polarised): 6.3 min on 16 vCPUs (AMD EPYC).", "r²SCAN+U single point with independent-particle optics (20 atoms, 256 k-points, 1 k-point for the optics, 83 empty bands, spin-polarised): 4.6 min on 16 vCPUs (AMD EPYC).", "Together these used 3.6 vCPU-hours."]}}